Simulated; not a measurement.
{"pair": "Br–Lu", "atomic_numbers": [35, 71], "series": ["Short-range repulsion between Br and another atom", "Short-range repulsion between Lu and another atom"], "about": "The energy of two neutral atoms as they're pushed together, over that of the separate atoms in the same method. It sets how an ion scatters and slows in plasma etching, sputtering and implantation. Each value is that of the lowest electronic state found with the nuclei at rest. A real collision can be too fast to stay in that state, and can eject electrons, and in a solid the neighbours change the last few eV.", "method": "All-electron calculations in PySCF, spin-unrestricted, with scalar relativity (spin-free X2C), Gaussian nuclei, density fitting and no spin–orbit coupling. The basis is Dyall's uncontracted all-electron triple-zeta one, to which we added even-tempered diffuse functions, and d and f functions in its gaps. It has no counterpoise correction. Of the functionals, r²SCAN is the main one, and only ωB97M-V has a term for dispersion.", "search": "At each distance r²SCAN searched the spins and the numbers of filled σ, π, δ and φ orbitals, in the like double-zeta basis, with real orbitals and the symmetry C2v. It moved one electron at a time, tried the neighbouring distances' configurations and orbitals, and tried opposite spins on the two atoms. The other methods ranked up to twelve of its configurations within 2 eV of its lowest, in that basis. Its own lowest few and each of theirs were then run in the triple-zeta basis, where each method gives its lowest. They all start from r²SCAN's orbitals, so they can miss a state that it puts higher or lacks, as where Hartree–Fock would part the two spins further, or slide into another of the same symmetry. No solution's stability was tested, so one may be a saddle point, and too high. For each free atom, up to eight within 2 eV were run in every method. A d-block atom was also run from every high-spin filling of its s and d orbitals, and of their hybrids. Under about 100 eV, Hartree–Fock then made a like search of its own for the pair, and gives the lower of its two results. MP2 and CCSD(T) weren't run on that search's states.", "correlated_methods": "CCSD(T) is unrestricted MP2 in the triple-zeta basis, plus the difference between CCSD(T) and MP2 in the double-zeta one, without its highest empty orbitals. For the pair it's the lowest over the configurations that are lowest in r²SCAN, ωB97M-V or MP2. A run with an amplitude over 0.6 has broken down, and isn't counted, for the pair or for an atom. CCSD(T) also needs the same Hartree–Fock determinant in both bases. So under 100 eV it isn't given where a jump in the difference between their MP2 correlation energies suggests otherwise, as at about 0.2% of points. MP2 and CCSD(T) correlate the outer 30 of the 106 electrons, and are given only at distances where a gap still lies between those and the rest. In MP2 tests of four heavy pairs that freeze shallow shells, that raised the repulsion by up to 4% at 20 to 110 eV, and by up to 16% at a few eV.", "formulas": "ZBL, Kr–C and Molière aren't calculations of this pair. They're the general screened Coulomb formulas that simulators of sputtering and implantation use, with the last two on Firsov's screening length, as in SDTrimSP's manual (Mutzke et al., report IPP 2019-02).", "numerical_checks": "A sample of 89 pairs was searched again, about twice as widely. Atoms with open d shells are the hardest to search, and there is one such atom in 39 of those pairs, and two in 14. Of the sample's 1845 distances, the second search was over 0.05 eV lower at 5 (at worst by 0.08 eV, for Mg–La at 2.2 Å, or 4% of its energy of 2.11 eV), and the first at 4 (at worst by 0.12 eV, for Br–Zr at 2 Å, or 7.1% of its energy of -1.67 eV). At 24 test geometries of 12 pairs, a much finer grid, exact integrals on the same density, and dropping fewer nearly dependent functions each moved r²SCAN's repulsion by at most 0.004 eV, and at most 0.7%.", "lab_check": "This sort of pair hasn't been checked against measurements, which we have only for pairs of noble gases. Pairs of noble gases missed our check against 26 curves of 14 pairs, which were fitted to the scattering of fast beams between 1954 and 1974, and mostly come from one review (Leonas, Sov. Phys. Usp. 15, 266 (1973)). At the middles of those curves, from 0.4 to 78 eV, r²SCAN's closest approach is off by a mean 5.4% (the mark was 5%, the signed mean is +3.7% and the worst 13%), CCSD(T)'s by 5.4% and the ZBL formula's by 9.7%. In its changes between pairs, of a mean 0.61 Å, r²SCAN is off by 21% (the mark was a third), with the right sign in 219 of the 222 over 0.1 Å.", "doubts": ["Some of these results are doubtful; see the notes after them."], "free_atoms_in_r²SCAN": {"Br": {"spin": 1, "highest_filled_level_eV": -7.75}, "Lu": {"spin": 1, "highest_filled_level_eV": -2.62}}, "energies_eV": [{"distance_Å": 0.35, "r²SCAN": 8544.8, "LDA": 8528.0, "PBE0": 8539.5, "ωB97M-V": 8544.5, "Hartree–Fock": 8541.0, "MP2": 8549.4, "ZBL": 9485.3, "Kr–C": 8658.1, "Molière": 9813.4}, {"distance_Å": 0.4, "r²SCAN": 5799.4, "LDA": 5786.3, "PBE0": 5796.1, "ωB97M-V": 5800.3, "Hartree–Fock": 5797.7, "ZBL": 6538.8, "Kr–C": 5921.2, "Molière": 7019.3}, {"distance_Å": 0.45, "r²SCAN": 4076.9, "LDA": 4066.0, "PBE0": 4074.7, "ωB97M-V": 4078.5, "Hartree–Fock": 4077.4, "ZBL": 4635.0, "Kr–C": 4158.5, "Molière": 5127.9}, {"distance_Å": 0.5, "r²SCAN": 2935.4, "LDA": 2926.2, "PBE0": 2934.2, "ωB97M-V": 2937.5, "Hartree–Fock": 2938.3, "ZBL": 3360.6, "Kr–C": 2985.4, "Molière": 3804.7}, {"distance_Å": 0.6, "r²SCAN": 1551.2, "LDA": 1544.5, "PBE0": 1550.7, "ωB97M-V": 1553.1, "Hartree–Fock": 1554.5, "MP2": 1554.0, "CCSD(T)": 1555.1, "ZBL": 1861.9, "Kr–C": 1621.6, "Molière": 2164.6}, {"distance_Å": 0.7, "r²SCAN": 858.3, "LDA": 853.4, "PBE0": 858.3, "ωB97M-V": 860.1, "Hartree–Fock": 861.0, "MP2": 858.9, "CCSD(T)": 860.3, "ZBL": 1087.3, "Kr–C": 928.9, "Molière": 1269.9}, {"distance_Å": 0.8, "r²SCAN": 508.1, "LDA": 503.9, "PBE0": 508.3, "ωB97M-V": 509.7, "Hartree–Fock": 511.6, "MP2": 508.2, "CCSD(T)": 509.8, "ZBL": 660.4, "Kr–C": 552.9, "Molière": 761.1}, {"distance_Å": 0.9, "r²SCAN": 314.9, "LDA": 311.5, "PBE0": 315.4, "ωB97M-V": 316.9, "Hartree–Fock": 319.0, "MP2": 315.5, "CCSD(T)": 317.0, "ZBL": 413.8, "Kr–C": 338.4, "Molière": 463.5}, {"distance_Å": 1.0, "r²SCAN": 199.4, "LDA": 196.2, "PBE0": 200.0, "ωB97M-V": 201.1, "Hartree–Fock": 203.9, "MP2": 199.9, "CCSD(T)": 201.2, "ZBL": 266.0, "Kr–C": 211.4, "Molière": 285.9}, {"distance_Å": 1.1, "r²SCAN": 128.0, "LDA": 125.2, "PBE0": 128.5, "ωB97M-V": 129.5, "Hartree–Fock": 132.7, "MP2": 128.1, "CCSD(T)": 129.5, "ZBL": 175.0, "Kr–C": 134.1, "Molière": 178.1}, {"distance_Å": 1.2, "r²SCAN": 83.88, "LDA": 81.57, "PBE0": 84.53, "ωB97M-V": 85.41, "Hartree–Fock": 88.55, "MP2": 83.87, "CCSD(T)": 85.39, "ZBL": 117.5, "Kr–C": 86.05, "Molière": 111.8}, {"distance_Å": 1.3, "r²SCAN": 55.49, "LDA": 53.45, "PBE0": 56.18, "ωB97M-V": 56.93, "Hartree–Fock": 60.3, "MP2": 55.31, "CCSD(T)": 56.92, "ZBL": 80.31, "Kr–C": 55.74, "Molière": 70.75}, {"distance_Å": 1.4, "r²SCAN": 36.17, "LDA": 33.9, "PBE0": 36.55, "ωB97M-V": 37.08, "Hartree–Fock": 40.77, "MP2": 35.53, "CCSD(T)": 37.09, "ZBL": 55.83, "Kr–C": 36.37, "Molière": 45.01}, {"distance_Å": 1.5, "r²SCAN": 22.82, "LDA": 20.82, "PBE0": 23.14, "ωB97M-V": 23.58, "Hartree–Fock": 26.92, "MP2": 22.28, "CCSD(T)": 23.63, "ZBL": 39.42, "Kr–C": 23.88, "Molière": 28.79}, {"distance_Å": 1.6, "r²SCAN": 13.7, "LDA": 11.94, "PBE0": 13.96, "ωB97M-V": 14.32, "Hartree–Fock": 17.26, "MP2": 13.25, "CCSD(T)": 14.38, "ZBL": 28.21, "Kr–C": 15.75, "Molière": 18.49}, {"distance_Å": 1.8, "r²SCAN": 3.051, "LDA": 1.672, "PBE0": 3.198, "ωB97M-V": 3.41, "Hartree–Fock": 5.606, "MP2": 2.699, "CCSD(T)": 3.437, "ZBL": 14.98, "Kr–C": 6.943, "Molière": 7.719}, {"distance_Å": 2.0, "r²SCAN": -1.969, "LDA": -3.055, "PBE0": -1.9, "ωB97M-V": -1.805, "Hartree–Fock": -0.183, "MP2": -2.287, "CCSD(T)": -1.831, "ZBL": 8.272, "Kr–C": 3.1, "Molière": 3.262}, {"distance_Å": 2.2, "r²SCAN": -4.154, "LDA": -5.03, "PBE0": -4.137, "ωB97M-V": -4.122, "Hartree–Fock": -2.896, "MP2": -4.452, "CCSD(T)": -4.18, "ZBL": 4.706, "Kr–C": 1.398, "Molière": 1.392}], "closest_approach": {"about": "The turning point of a head-on collision with that energy in the centre-of-mass frame, by interpolating each method's energies.", "values": [{"energy_eV": 1, "distance_Å": {"r²SCAN": 1.864, "LDA": 1.821, "PBE0": 1.868, "ωB97M-V": 1.874, "Hartree–Fock": 1.945, "MP2": 1.853, "CCSD(T)": 1.874, "ZBL": 2.788, "Kr–C": 2.285, "Molière": 2.278}, "formulas'_errors_in_%_of_r²SCAN's_distance": {"ZBL": 49.6, "Kr–C": 22.6, "Molière": 22.2}, "of_the_methods_but_Hartree–Fock": {"spread_in_%_of_r²SCAN's_distance": 2.9, "against_ZBL": "all stop the atoms closer together"}}, {"energy_eV": 3, "distance_Å": {"r²SCAN": 1.801, "LDA": 1.763, "PBE0": 1.806, "ωB97M-V": 1.811, "Hartree–Fock": 1.873, "MP2": 1.792, "CCSD(T)": 1.812, "ZBL": 2.366, "Kr–C": 2.008, "Molière": 2.02}, "formulas'_errors_in_%_of_r²SCAN's_distance": {"ZBL": 31.3, "Kr–C": 11.5, "Molière": 12.1}, "of_the_methods_but_Hartree–Fock": {"spread_in_%_of_r²SCAN's_distance": 2.7, "against_ZBL": "all stop the atoms closer together"}}, {"energy_eV": 10, "distance_Å": {"r²SCAN": 1.654, "LDA": 1.628, "PBE0": 1.658, "ωB97M-V": 1.663, "Hartree–Fock": 1.707, "MP2": 1.647, "CCSD(T)": 1.664, "ZBL": 1.935, "Kr–C": 1.71, "Molière": 1.74}, "formulas'_errors_in_%_of_r²SCAN's_distance": {"ZBL": 17.0, "Kr–C": 3.4, "Molière": 5.2}, "of_the_methods_but_Hartree–Fock": {"spread_in_%_of_r²SCAN's_distance": 2.2, "against_ZBL": "all stop the atoms closer together"}}, {"energy_eV": 30, "distance_Å": {"r²SCAN": 1.442, "LDA": 1.426, "PBE0": 1.444, "ωB97M-V": 1.448, "Hartree–Fock": 1.474, "MP2": 1.437, "CCSD(T)": 1.448, "ZBL": 1.581, "Kr–C": 1.446, "Molière": 1.491}, "formulas'_errors_in_%_of_r²SCAN's_distance": {"ZBL": 9.7, "Kr–C": 0.3, "Molière": 3.4}, "of_the_methods_but_Hartree–Fock": {"spread_in_%_of_r²SCAN's_distance": 1.5, "against_ZBL": "all stop the atoms closer together"}}, {"energy_eV": 100, "distance_Å": {"r²SCAN": 1.158, "LDA": 1.152, "PBE0": 1.159, "ωB97M-V": 1.162, "Hartree–Fock": 1.169, "MP2": 1.158, "CCSD(T)": 1.162, "ZBL": 1.242, "Kr–C": 1.166, "Molière": 1.224}, "formulas'_errors_in_%_of_r²SCAN's_distance": {"ZBL": 7.2, "Kr–C": 0.7, "Molière": 5.7}, "of_the_methods_but_Hartree–Fock": {"spread_in_%_of_r²SCAN's_distance": 0.8, "against_ZBL": "all stop the atoms closer together"}}, {"energy_eV": 300, "distance_Å": {"r²SCAN": 0.91, "LDA": 0.908, "PBE0": 0.911, "ωB97M-V": 0.912, "Hartree–Fock": 0.913, "MP2": 0.911, "CCSD(T)": 0.912, "ZBL": 0.972, "Kr–C": 0.925, "Molière": 0.99}, "formulas'_errors_in_%_of_r²SCAN's_distance": {"ZBL": 6.8, "Kr–C": 1.6, "Molière": 8.7}, "of_the_methods_but_Hartree–Fock": {"spread_in_%_of_r²SCAN's_distance": 0.4, "against_ZBL": "all stop the atoms closer together"}}, {"energy_eV": 1000, "distance_Å": {"r²SCAN": 0.673, "LDA": 0.672, "PBE0": 0.673, "ωB97M-V": 0.673, "Hartree–Fock": 0.674, "MP2": 0.673, "CCSD(T)": 0.673, "ZBL": 0.716, "Kr–C": 0.686, "Molière": 0.746}, "formulas'_errors_in_%_of_r²SCAN's_distance": {"ZBL": 6.4, "Kr–C": 2.0, "Molière": 10.9}, "of_the_methods_but_Hartree–Fock": {"spread_in_%_of_r²SCAN's_distance": 0.2, "against_ZBL": "all stop the atoms closer together"}}, {"energy_eV": 3000, "distance_Å": {"r²SCAN": 0.4967, "LDA": 0.4962, "PBE0": 0.4966, "ωB97M-V": 0.4968, "Hartree–Fock": 0.4968, "ZBL": 0.518, "Kr–C": 0.4992, "Molière": 0.541}, "formulas'_errors_in_%_of_r²SCAN's_distance": {"ZBL": 4.4, "Kr–C": 0.5, "Molière": 9.0}, "of_the_methods_but_Hartree–Fock": {"spread_in_%_of_r²SCAN's_distance": 0.1, "against_ZBL": "all stop the atoms closer together"}}]}, "momentum_transfer_cross_section": {"about": "The classical scattering integral of 1 − cos θ over the impact area, at that energy in the centre-of-mass frame, by our own quadrature. A calculated curve counts only where it's positive, so the pair's attraction is left out. The nuclear stopping is the energy that the moving atom loses to one at rest, integrated over the impact area, and so is that area times half its loss in a head-on collision. It's for the elements' mean masses, and leaves out electronic stopping.", "values": [{"energy_eV": 100, "area_Å²": {"r²SCAN": 4.91, "LDA": 4.85, "PBE0": 4.93, "ωB97M-V": 4.95, "Hartree–Fock": 5.05, "MP2": 4.9, "CCSD(T)": 4.95, "ZBL": 5.59, "Kr–C": 4.86, "Molière": 5.29}, "formulas'_errors_in_%_of_r²SCAN's_area": {"ZBL": 13.8, "Kr–C": -1.0, "Molière": 7.8}, "nuclear_stopping": {"Br on Lu": {"energy_in_the_laboratory_eV": 146, "eV_Å²": {"r²SCAN": 308.0, "ZBL": 350.0}}, "Lu on Br": {"energy_in_the_laboratory_eV": 319, "eV_Å²": {"r²SCAN": 674.0, "ZBL": 767.0}}}}, {"energy_eV": 300, "area_Å²": {"r²SCAN": 3.09, "LDA": 3.07, "PBE0": 3.1, "ωB97M-V": 3.1, "Hartree–Fock": 3.12, "MP2": 3.09, "CCSD(T)": 3.1, "ZBL": 3.49, "Kr–C": 3.15, "Molière": 3.55}, "formulas'_errors_in_%_of_r²SCAN's_area": {"ZBL": 13.0, "Kr–C": 1.8, "Molière": 14.9}, "nuclear_stopping": {"Br on Lu": {"energy_in_the_laboratory_eV": 437, "eV_Å²": {"r²SCAN": 581.0, "ZBL": 657.0}}, "Lu on Br": {"energy_in_the_laboratory_eV": 957, "eV_Å²": {"r²SCAN": 1270.0, "ZBL": 1440.0}}}}, {"energy_eV": 1000, "area_Å²": {"r²SCAN": 1.72, "LDA": 1.72, "PBE0": 1.72, "ωB97M-V": 1.73, "Hartree–Fock": 1.73, "MP2": 1.72, "CCSD(T)": 1.73, "ZBL": 1.96, "Kr–C": 1.79, "Molière": 2.1}, "formulas'_errors_in_%_of_r²SCAN's_area": {"ZBL": 13.6, "Kr–C": 4.1, "Molière": 22.0}, "nuclear_stopping": {"Br on Lu": {"energy_in_the_laboratory_eV": 1457, "eV_Å²": {"r²SCAN": 1080.0, "ZBL": 1230.0}}, "Lu on Br": {"energy_in_the_laboratory_eV": 3190, "eV_Å²": {"r²SCAN": 2370.0, "ZBL": 2690.0}}}}, {"energy_eV": 3000, "area_Å²": {"r²SCAN": 0.963, "LDA": 0.961, "PBE0": 0.963, "ωB97M-V": 0.964, "Hartree–Fock": 0.964, "ZBL": 1.07, "Kr–C": 0.986, "Molière": 1.17}, "formulas'_errors_in_%_of_r²SCAN's_area": {"ZBL": 10.7, "Kr–C": 2.3, "Molière": 21.4}, "nuclear_stopping": {"Br on Lu": {"energy_in_the_laboratory_eV": 4370, "eV_Å²": {"r²SCAN": 1810.0, "ZBL": 2010.0}}, "Lu on Br": {"energy_in_the_laboratory_eV": 9569, "eV_Å²": {"r²SCAN": 3970.0, "ZBL": 4390.0}}}}]}, "electronic_states": {"about": "In r²SCAN. The screening is the energy as a share of the bare nuclei's repulsion. The spin is the excess of electrons with one spin over those with the other, or 2S. Where S² is well over S(S + 1), the determinant mixes several spin states, and its spin needn't be the true ground state's. Other methods' spins are given where their lowest configuration's differs. A dipole is positive if the second atom's end is. The next configuration's energy is over the lowest's, and is given only where one that was run lies within 1 eV. It has to differ in its numbers of σ, π, δ or φ electrons, or of doubly filled orbitals.", "values": [{"distance_Å": 0.35, "screening": 0.0836, "electrons": "38 σ, 44 π, 20 δ, 4 φ", "spin": 0, "S²": 0.0, "highest_filled_level_eV": -5.66, "dipole_D": -2.09, "starts_tried": 4}, {"distance_Å": 0.4, "screening": 0.0648, "electrons": "38 σ, 44 π, 20 δ, 4 φ", "spin": 0, "S²": 0.0, "highest_filled_level_eV": -4.76, "dipole_D": -2.08, "starts_tried": 5}, {"distance_Å": 0.45, "screening": 0.0513, "electrons": "38 σ, 44 π, 20 δ, 4 φ", "spin": 0, "S²": 0.0, "highest_filled_level_eV": -4.44, "dipole_D": -1.99, "starts_tried": 5}, {"distance_Å": 0.5, "screening": 0.041, "electrons": "38 σ, 44 π, 20 δ, 4 φ", "spin": 0, "S²": 0.0, "highest_filled_level_eV": -4.46, "dipole_D": -0.41, "starts_tried": 5}, {"distance_Å": 0.6, "screening": 0.026, "electrons": "38 σ, 44 π, 20 δ, 4 φ", "spin": 0, "S²": 0.0, "highest_filled_level_eV": -6.04, "dipole_D": 3.19, "starts_tried": 6}, {"distance_Å": 0.7, "screening": 0.0168, "electrons": "38 σ, 44 π, 20 δ, 4 φ", "spin": 0, "S²": 0.0, "highest_filled_level_eV": -4.08, "dipole_D": 1.89, "starts_tried": 9}, {"distance_Å": 0.8, "screening": 0.0114, "electrons": "38 σ, 44 π, 20 δ, 4 φ", "spin": 0, "S²": 0.0, "highest_filled_level_eV": -2.99, "dipole_D": 1.29, "next_configuration_eV": 0.68, "starts_tried": 14}, {"distance_Å": 0.9, "screening": 0.00792, "electrons": "39 σ, 44 π, 19 δ, 4 φ", "spin": 2, "S²": 2.0, "highest_filled_level_eV": -3.67, "dipole_D": -1.11, "spin_in_other_methods": {"ωB97M-V": 0, "MP2": 0}, "next_configuration_eV": 0.61, "starts_tried": 19}, {"distance_Å": 1.0, "screening": 0.00557, "electrons": "40 σ, 44 π, 18 δ, 4 φ", "spin": 0, "S²": 1.01, "highest_filled_level_eV": -3.97, "dipole_D": -1.84, "spin_in_other_methods": {"LDA": 2, "PBE0": 2, "ωB97M-V": 2, "Hartree–Fock": 4, "MP2": 2, "CCSD(T)": 2}, "next_configuration_eV": 0.03, "starts_tried": 20}, {"distance_Å": 1.1, "screening": 0.00393, "electrons": "40 σ, 44 π, 18 δ, 4 φ", "spin": 2, "S²": 2.21, "highest_filled_level_eV": -3.62, "dipole_D": -2.2, "spin_in_other_methods": {"Hartree–Fock": 4}, "next_configuration_eV": 0.66, "starts_tried": 22}, {"distance_Å": 1.2, "screening": 0.00281, "electrons": "40 σ, 44 π, 18 δ, 4 φ", "spin": 2, "S²": 2.55, "highest_filled_level_eV": -3.71, "dipole_D": -2.0, "next_configuration_eV": 0.21, "starts_tried": 26}, {"distance_Å": 1.3, "screening": 0.00202, "electrons": "41 σ, 44 π, 17 δ, 4 φ", "spin": 2, "S²": 2.01, "highest_filled_level_eV": -3.75, "dipole_D": -1.04, "next_configuration_eV": 0.55, "starts_tried": 18}, {"distance_Å": 1.4, "screening": 0.00142, "electrons": "42 σ, 44 π, 16 δ, 4 φ", "spin": 0, "S²": 0.0, "highest_filled_level_eV": -3.87, "dipole_D": 0.48, "next_configuration_eV": 0.26, "starts_tried": 14}, {"distance_Å": 1.5, "screening": 0.000956, "electrons": "42 σ, 44 π, 16 δ, 4 φ", "spin": 0, "S²": 0.0, "highest_filled_level_eV": -3.88, "dipole_D": 0.89, "next_configuration_eV": 0.63, "starts_tried": 12}, {"distance_Å": 1.6, "screening": 0.000613, "electrons": "42 σ, 44 π, 16 δ, 4 φ", "spin": 0, "S²": 0.0, "highest_filled_level_eV": -3.86, "dipole_D": 1.03, "next_configuration_eV": 0.83, "starts_tried": 12}, {"distance_Å": 1.8, "screening": 0.000153, "electrons": "42 σ, 44 π, 16 δ, 4 φ", "spin": 0, "S²": 0.0, "highest_filled_level_eV": -3.94, "dipole_D": 0.91, "starts_tried": 12}, {"distance_Å": 2.0, "screening": -0.00011, "electrons": "42 σ, 44 π, 16 δ, 4 φ", "spin": 0, "S²": 0.0, "highest_filled_level_eV": -4.1, "dipole_D": 0.88, "starts_tried": 12}, {"distance_Å": 2.2, "screening": -0.000255, "electrons": "42 σ, 44 π, 16 δ, 4 φ", "spin": 0, "S²": 0.0, "highest_filled_level_eV": -4.31, "dipole_D": 1.22, "starts_tried": 12}]}, "convergence_with_the_basis": [{"distance_Å": 0.5, "r²SCAN_eV": {"double_zeta": 2968.0, "triple_zeta": 2935.4, "quadruple_zeta": 2931.5}, "triple_over_quadruple_in_%": 0.1}, {"distance_Å": 0.9, "r²SCAN_eV": {"double_zeta": 318.5, "triple_zeta": 314.9, "quadruple_zeta": 313.4}, "triple_over_quadruple_in_%": 0.5}, {"distance_Å": 1.4, "r²SCAN_eV": {"double_zeta": 36.16, "triple_zeta": 36.17, "quadruple_zeta": 35.99}, "triple_over_quadruple_in_%": 0.5}, {"distance_Å": 1.8, "r²SCAN_eV": {"double_zeta": 3.02, "triple_zeta": 3.051, "quadruple_zeta": 3.037}, "triple_over_quadruple_in_%": 0.5}], "against_VASP": {"about": "How close VASP's PAW files can come. These are other runs than those above: r²SCAN without spin and with Fermi smearing of 0.3 eV, for the pair and its atoms, so that both codes treat spin and occupations alike. The values are free energies. VASP had its PBE-made files, a cubic box of 11 Å and the stated cutoff. Its error is against PySCF with all electrons, and includes those of its frozen cores, its overlapping spheres, its cutoff and its box, and that of PySCF's basis. The box's reached 3.5% in tests with Cs, at 3 eV. VASP's error is given as a percentage only where the all-electron repulsion is over 3 eV. A null is a run that didn't converge or finish, as VASP's may not where its spheres overlap far.", "values": [{"distance_Å": 1.1, "all_electrons_eV": 128.6, "VASP_eV": {"Br and Lu_3 at 400 eV": 77.53, "Br and Lu at 400 eV": 95.08, "Br_GW and Lu at 900 eV": 91.21}, "error_in_%": {"Br and Lu_3 at 400 eV": -39.7, "Br and Lu at 400 eV": -26.1, "Br_GW and Lu at 900 eV": -29.1}}, {"distance_Å": 1.2, "all_electrons_eV": 84.61, "VASP_eV": {"Br and Lu_3 at 400 eV": 57.22, "Br and Lu at 400 eV": 62.75, "Br_GW and Lu at 900 eV": 60.82}, "error_in_%": {"Br and Lu_3 at 400 eV": -32.4, "Br and Lu at 400 eV": -25.8, "Br_GW and Lu at 900 eV": -28.1}}, {"distance_Å": 1.3, "all_electrons_eV": 56.05, "VASP_eV": {"Br and Lu_3 at 400 eV": 42.15, "Br and Lu at 400 eV": 43.2, "Br_GW and Lu at 900 eV": 42.4}, "error_in_%": {"Br and Lu_3 at 400 eV": -24.8, "Br and Lu at 400 eV": -22.9, "Br_GW and Lu at 900 eV": -24.4}}, {"distance_Å": 1.4, "all_electrons_eV": 36.59, "VASP_eV": {"Br and Lu_3 at 400 eV": 30.16, "Br and Lu at 400 eV": 30.3, "Br_GW and Lu at 900 eV": 30.02}, "error_in_%": {"Br and Lu_3 at 400 eV": -17.6, "Br and Lu at 400 eV": -17.2, "Br_GW and Lu at 900 eV": -18.0}}, {"distance_Å": 1.5, "all_electrons_eV": 23.31, "VASP_eV": {"Br and Lu_3 at 400 eV": 20.74, "Br and Lu at 400 eV": 20.92, "Br_GW and Lu at 900 eV": 20.82}, "error_in_%": {"Br and Lu_3 at 400 eV": -11.0, "Br and Lu at 400 eV": -10.2, "Br_GW and Lu at 900 eV": -10.7}}, {"distance_Å": 1.6, "all_electrons_eV": 14.21, "VASP_eV": {"Br and Lu_3 at 400 eV": 13.4, "Br and Lu at 400 eV": 13.66, "Br_GW and Lu at 900 eV": 13.61}, "error_in_%": {"Br and Lu_3 at 400 eV": -5.7, "Br and Lu at 400 eV": -3.8, "Br_GW and Lu at 900 eV": -4.2}}, {"distance_Å": 1.8, "all_electrons_eV": 3.569, "VASP_eV": {"Br and Lu_3 at 400 eV": 3.541, "Br and Lu at 400 eV": 3.783, "Br_GW and Lu at 900 eV": 3.759}, "error_in_%": {"Br and Lu_3 at 400 eV": -0.8, "Br and Lu at 400 eV": 6.0, "Br_GW and Lu at 900 eV": 5.3}}, {"distance_Å": 2.0, "all_electrons_eV": -1.451, "VASP_eV": {"Br and Lu_3 at 400 eV": -1.552, "Br and Lu at 400 eV": -1.331, "Br_GW and Lu at 900 eV": -1.347}}, {"distance_Å": 2.2, "all_electrons_eV": -3.638, "VASP_eV": {"Br and Lu_3 at 400 eV": -3.752, "Br and Lu at 400 eV": -3.575, "Br_GW and Lu at 900 eV": -3.586}}, {"distance_Å": 2.4, "all_electrons_eV": -4.396, "VASP_eV": {"Br and Lu_3 at 400 eV": -4.471, "Br and Lu at 400 eV": -4.358, "Br_GW and Lu at 900 eV": -4.368}}]}, "notes_on_the_results": {"doubts": ["CCSD(T) gave no result at 0.35 Å, as it or its Hartree–Fock run didn't converge, or its frozen orbitals had no gap above them in the smaller basis.", "At 1.1, 1.2 Å a coupled-cluster amplitude is over 0.25, so one determinant describes the pair poorly, and MP2 and CCSD(T) are less sure there."]}, "run_times": ["a free atom's levels in PySCF, in r²SCAN and then Hartree–Fock, to choose its frozen core, 2 runs (1 atoms): 5 to 18 s each on 16 vCPUs (AMD EPYC).", "all-electron runs of a free atom in PySCF: a search of its configurations in r²SCAN, and then LDA, PBE0, ωB97M-V, Hartree–Fock, MP2 and CCSD(T), 2 runs (1 atoms): 47 to 147 s each on 16 vCPUs (AMD EPYC).", "all-electron runs of the pair at each distance in PySCF: a search of its configurations in r²SCAN, and then LDA, PBE0, ωB97M-V, Hartree–Fock, MP2 and CCSD(T) (2 atoms): 6,594 s on 32 vCPUs (Intel Xeon).", "a search of the pair's configurations, in all-electron Hartree–Fock in PySCF (2 atoms): 1,623 s on 32 vCPUs (AMD EPYC).", "all-electron runs of a free atom in PySCF, from each high-spin filling of its s and d orbitals: r²SCAN, LDA, PBE0, ωB97M-V, Hartree–Fock, MP2 and CCSD(T) (1 atoms): 289 s on 16 vCPUs (Intel Xeon).", "all-electron r²SCAN single points without spin in PySCF, of the pair and its atoms (2 atoms): 518 s on 16 vCPUs (AMD EPYC)."]}